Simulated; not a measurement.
{"formula": "CsBeP", "space_group": "P4/nmm", "property": "orbital make-up of the electronic states", "method": {"name": "r²SCAN+rVV10, with Löwdin's projections of the states", "program": "our DFT code", "known_error": "In our tests on 61 crystals, our DFT code and VASP agreed within 0.05 eV on a centre and 1 point on a share nine times in ten, but another choice of orbitals often changes a share by 10 to 60% of itself, and typically moves a centre by 0.1 eV, or by 0.3 for an early metal's d and 0.7 for a metal's p."}, "notes": ["Our DFT code projects the states on free atoms' orbitals, made orthogonal by Löwdin's method, and our own script averages over energy, so counts and shares are approximate.", "A shell's centre is the mean energy of the middle 80% of its filled states, over all its element's atoms, and its marks are the means around their 10% and 90% points. Its count includes its share of the bonds, so a formally empty shell has one too.", "Energies are from the Fermi level, and states are counted down to −17 eV. A shell may have gaps between its marks, so its centre is a mean and needn't be a level. Weight in a distant band can pull a mark far out, and the centre too.", "Densities of states are of both spins, and are converged to about 5%, except beside narrow peaks and in dips. Those at the Fermi level are averaged over about 0.1 eV, so beside a steep edge they take in its tail.", "The empty d shell of Cs isn't projected on, though those of Ca, Sr and Ba are. So the other atoms' figures take in part of that weight, and can read up to about a fifth higher than they would beside one of those three.", "These states are calculated without spin–orbit coupling, which would split Cs 5p."], "caution": "Some of these results are doubtful; see the notes after them.", "values": {"filled_shells": {"Cs 5p": {"electrons_per_atom": 5.9, "centre_eV": -9.95, "lower_mark_eV": -11.0, "upper_mark_eV": -9.3}, "P 3p": {"electrons_per_atom": 4.0, "centre_eV": -2.27, "lower_mark_eV": -4.8, "upper_mark_eV": -0.5}}, "states_at_the_fermi_level_per_eV_per_atom": 0.33, "mean_states_per_eV_per_atom_in_ranges_from_the_fermi_level": {"−1.5 to 0 eV": 0.46, "−0.3 to 0 eV": 0.21, "0 to 0.3 eV": 0.32, "0 to 1.5 eV": 0.19}, "shares_at_the_fermi_level_percent": {"P 3p": 54, "the rest": 46}, "states_at_the_fermi_level_per_eV_per_atom_of_its_element": {"P 3p": 0.53}}, "structure": {"origin_choice": 2, "cell": {"a": 3.824, "c": 12.434}, "sites": [["Cs", "2c", 0.25, 0.25, 0.2602], ["Be", "2a", 0.75, 0.25, 0], ["P", "2c", 0.25, 0.25, 0.9022]], "relaxed_in": "r²SCAN+rVV10", "starting_structure": "a calculated one, made by putting other elements into a structure from the Materials Project or the Crystallography Open Database and relaxing it with the learned potential PET-OMat"}, "ground_state": {"method": "r²SCAN+rVV10", "program": "our DFT code", "energy_above_hull_meV_per_atom": 157, "magnetic_order": "none"}, "notes_on_the_results": {"notes": ["Within 1.5 eV of the Fermi level the density of states, per eV and atom and averaged over about 0.1 eV, is highest (0.68) at −1.35 eV. It stays above half of that from −1.88 to −0.33 eV, which reaches beyond those 1.5 eV. Within 1.5 eV of the Fermi level it is lowest (0.14) at the upper end of that range.", "The rest of the states lies in shells that aren't named, such as most elements' outer s, or in no orbital, as between the atoms. At the Fermi level it is so large that the named shells are a poor description. Most metals' empty p shells aren't projected on, so their neighbours' counts and shares take in part of that weight.", "The remaining notes are on the crystal's structure and ground state.", "The crystal lies 157 meV per atom above another structure of this formula, one from OQMD in space group C2/m."]}, "run_times": {"this_property": ["Our DFT code, r²SCAN+rVV10 single point with density of states (6 atoms, 243 k-points, 1,734-point k-mesh for the density of states): 18 s on 16 vCPUs (Intel Xeon)."]}}